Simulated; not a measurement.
{"material": "amorphous SiO₂/largely crystalline HfO₂ with an oxide layer of 50% Ge and 50% Nb", "family": "dipole layers between amorphous silica and largely crystalline hafnia", "design": {"dopant": "Nb", "codopant": "Ge", "share": 50}, "added_cations_1e14_per_cm2": {"Ge": 3.63, "Nb": 3.63}, "method": "Learned potentials made this structure. NEP89 quenched the two films, and PET-MAD relaxed them, and then, with every mass set to 25 u, melted the middle of the stack at 5000 K, held it at 3200 K for 4.5 ps, cooled it to 1400 K in 9 ps and then to 100 K, and relaxed it. r²SCAN at 500 eV (PAW, Γ point, dipole correction) then relaxed it for up to 12 steps, towards 0.12 eV/Å. Atoms tagged 0 stayed where the potentials put them, and those tagged 2 moved as one body. The undoped stacks' and crystalline oxides' values were calculated beforehand in the DFT code, with the same PAW files. A threshold shift is the vacuum step of a blank, which is the same stack with a layer of HfO₂, less this stack's.", "check_against_measurements": "This method missed its check: for six elements, differences between mean shifts were 0.32 V off, where 0.25 was allowed and predicting no change gives 0.44. That supports a large change's direction, and not its size. The other quantities are unchecked. No measured shift was compared for Ge. No measured shift was compared for Nb.", "limits": "There is no silicon channel, gate metal or fixed charge, and the layer was put at the interface by hand. The potentials have no explicit long-range electrostatics. PET-MAD's energies favour large dipoles more than r²SCAN's do, so it probably exaggerates differences between layers. The slab's free faces can set its gap. The melt's height is fixed by an assumed volume for each oxide, which the added thickness mostly repeats.", "note": "This is one small glass. Its step scatters from glass to glass by 0.6 to 1.2 V, depending on the layer, so only the mean of many is a prediction. A state's shares are as the DFT code divides it among the atoms, and another division would give other shares.", "zero_of_the_shifts": "The blank only adds HfO₂ to HfO₂, which should shift nothing, yet its vacuum step lies 0.26 ± 0.05 V from that of the stack with no layer, for an unknown cause. So the zero of these shifts is unsure by about that much, and those from the blank were mostly more negative than the measured ones. This layer's mean shift is negative from the blank and positive from the stack with no layer, so the calculation doesn't show which way it moves a threshold.", "threshold_shift_of_all_cells_V": {"mean": -0.135, "standard_error": 0.064, "cells": 125, "mean_from_the_stack_with_no_layer": 0.124}, "r2SCAN": {"vacuum_step_hafnia_less_silica_eV": -1.498, "slab_gap_eV": 2.867, "highest_filled_state_shares": {"Si": 0.0, "O": 0.92, "Hf": 0.05, "Ge": 0.0, "Nb": 0.02}, "lowest_empty_state_shares": {"Si": 0.0, "O": 0.34, "Hf": 0.05, "Ge": 0.02, "Nb": 0.58}, "threshold_shift_V": -0.01, "largest_force_left_eV_per_angstrom": 0.103, "dopants": {"Ge": {"effective_coordination_number": 4.52, "oxygen_bond_angstrom": 1.796, "share_of_its_oxygens_on_Si": 0.44, "share_of_its_oxygens_on_Hf": 0.25}, "Nb": {"effective_coordination_number": 4.61, "oxygen_bond_angstrom": 1.902, "share_of_its_oxygens_on_Si": 0.22, "share_of_its_oxygens_on_Hf": 0.56}}, "Si_O_Si_bridges": 42, "oxygens_on_one_Si": 12, "O_O_bonds": 0}, "structure_from_the_learned_potentials": {"cell_angstrom": [10.5, 10.5, 30.0], "elements": "Si O O O O O O Si O Si O O Si O Si Si O O O O O O O Si O Si Si Si O Si O O Si O Si O O O Si Si O O O O O O Si Si O O O O O O Si Si O O O O O Si Si O O O O Si O Si O Si O Hf Hf O Hf Hf Hf O O Hf Hf O O Hf Hf O Hf O O O O O O O Hf O Hf Hf O O O Hf O O O O O O Hf O O Hf O O O Hf O O O Hf O O O Hf O Hf O O O O O O O Hf Hf O Hf Hf O O O O O Ge O Nb Ge O O O O Nb O O O O O Ge O O O Ge O O Nb Nb O O", "tags": "00010101010100010110011010101001110000010110100111100011001011001011111012222121222122121121212221111221221122111111122222211221112121211221211111111111111111111111111111", "positions_angstrom": [[4.192, 7.309, 6.546], [10.113, 2.678, 7.222], [5.676, 0.878, 5.424], [2.387, 5.069, 10.873], [7.445, 2.252, 6.929], [3.833, 6.635, 12.823], [2.158, 2.069, 6.7], [4.828, 9.573, 11.556], [2.629, 6.923, 6.318], [8.331, 2.296, 15.05], [1.363, 6.406, 8.646], [2.18, 7.406, 10.877], [7.486, 5.762, 8.88], [6.693, 7.176, 8.767], [5.198, 10.013, 6.243], [9.228, 0.292, 9.88], [8.448, 8.192, 6.679], [7.404, 5.204, 10.333], [8.503, 4.112, 12.205], [10.499, 6.681, 6.279], [5.989, 3.708, 5.556], [2.127, 2.259, 11.266], [10.369, 5.828, 11.044], [3.377, 1.341, 7.496], [1.691, 9.498, 14.606], [1.363, 6.176, 7.019], [8.374, 0.267, 12.943], [5.959, 2.256, 6.306], [3.362, 9.89, 12.29], [1.162, 3.162, 7.382], [6.44, 9.789, 7.264], [5.983, 3.339, 11.651], [1.276, 6.154, 10.253], [0.36, 0.787, 9.761], [8.837, 1.728, 7.527], [5.156, 6.067, 6.186], [8.263, 9.516, 9.082], [6.666, 4.734, 7.926], [5.213, 7.354, 9.384], [9.108, 5.199, 15.127], [4.788, 8.552, 5.64], [4.043, 0.478, 15.319], [4.685, 6.186, 10.362], [4.737, 2.256, 7.406], [9.104, 0.046, 11.486], [1.644, 3.34, 8.938], [6.424, 5.077, 6.332], [5.754, 1.803, 12.154], [4.654, 1.787, 13.379], [1.834, 1.786, 13.718], [7.657, 5.515, 15.681], [8.926, 6.031, 8.197], [8.643, 1.626, 9.134], [3.774, 10.405, 6.912], [1.886, 3.058, 12.655], [7.022, 4.599, 11.764], [4.245, 7.67, 8.143], [7.83, 5.786, 5.831], [4.986, 8.75, 10.199], [1.404, 4.589, 6.695], [9.647, 5.87, 13.707], [9.885, 4.952, 12.373], [8.938, 6.659, 6.686], [8.978, 0.225, 6.914], [9.208, 3.606, 14.828], [2.813, 1.052, 8.993], [0.49, 3.814, 12.635], [1.647, 1.848, 9.779], [9.074, 1.132, 14.162], [3.362, 6.324, 11.319], [6.523, 5.819, 12.691], [8.029, 9.513, 7.472], [5.577, 8.665, 12.675], [9.666, 1.392, 24.15], [4.418, 9.225, 23.048], [0.92, 7.786, 24.573], [6.167, 1.39, 24.15], [9.801, 5.117, 20.33], [9.666, 6.641, 24.148], [5.984, 7.366, 19.922], [2.668, 8.109, 22.756], [7.916, 9.228, 23.052], [2.668, 6.638, 24.145], [4.516, 4.407, 20.607], [0.914, 5.346, 24.515], [0.917, 3.975, 23.047], [1.129, 7.994, 19.432], [7.912, 5.348, 24.522], [2.566, 0.38, 20.401], [0.945, 9.505, 20.961], [7.918, 2.54, 24.576], [0.358, 0.317, 16.893], [6.168, 2.861, 22.76], [0.72, 6.676, 20.895], [7.918, 7.79, 24.576], [4.416, 7.786, 24.574], [7.916, 3.978, 23.05], [6.266, 2.013, 19.223], [6.086, 6.346, 16.657], [6.455, 0.523, 20.601], [8.613, 0.627, 18.645], [2.667, 2.858, 22.755], [4.415, 2.537, 24.574], [4.42, 8.446, 19.079], [7.912, 0.099, 24.524], [9.655, 0.139, 22.565], [8.131, 1.372, 21.027], [6.262, 9.882, 18.758], [0.92, 2.537, 24.573], [2.663, 0.134, 22.563], [2.456, 5.288, 20.327], [0.984, 4.047, 20.953], [7.924, 4.289, 20.951], [10.176, 2.035, 18.025], [3.035, 4.063, 13.227], [4.446, 9.834, 20.842], [7.398, 7.838, 17.169], [0.918, 9.225, 23.048], [9.666, 8.113, 22.76], [6.162, 0.138, 22.564], [0.914, 0.096, 24.517], [4.417, 3.976, 23.047], [2.664, 5.384, 22.563], [7.796, 9.36, 20.872], [4.069, 3.384, 15.72], [6.167, 6.638, 24.149], [6.161, 5.387, 22.562], [6.396, 5.407, 20.292], [0.613, 1.228, 19.672], [6.981, 10.29, 16.09], [4.418, 0.095, 24.52], [10.207, 5.531, 16.275], [6.168, 8.111, 22.761], [3.582, 1.876, 19.67], [9.655, 5.388, 22.563], [4.576, 3.22, 18.621], [9.593, 0.08, 20.471], [9.667, 2.862, 22.76], [2.667, 1.389, 24.147], [7.806, 8.19, 19.095], [4.417, 5.344, 24.518], [8.434, 2.007, 16.673], [2.893, 4.365, 18.454], [1.023, 3.02, 16.861], [6.336, 7.698, 14.917], [5.065, 2.01, 15.205], [7.178, 1.252, 12.573], [6.981, 0.9, 17.631], [7.635, 8.847, 15.29], [0.89, 5.85, 18.767], [6.733, 2.507, 14.806], [9.789, 3.779, 18.789], [7.994, 9.357, 13.599], [0.516, 9.21, 16.132], [3.102, 7.142, 19.84], [8.298, 6.357, 19.599], [4.662, 7.56, 17.373], [9.734, 8.816, 19.177], [1.192, 8.026, 17.311], [5.493, 7.027, 13.445], [5.257, 0.611, 11.161], [2.636, 9.534, 18.95], [4.925, 5.817, 14.892], [3.54, 4.745, 14.752], [2.319, 5.466, 15.748], [9.344, 8.558, 15.642], [2.872, 0.248, 13.887], [1.212, 4.823, 17.157], [5.898, 4.915, 18.302], [5.408, 1.894, 17.025]]}, "structure_after_r2SCAN": {"cell_angstrom": [10.5, 10.5, 30.0], "elements": "Si O O O O O O Si O Si O O Si O Si Si O O O O O O O Si O Si Si Si O Si O O Si O Si O O O Si Si O O O O O O Si Si O O O O O O Si Si O O O O O Si Si O O O O Si O Si O Si O Hf Hf O Hf Hf Hf O O Hf Hf O O Hf Hf O Hf O O O O O O O Hf O Hf Hf O O O Hf O O O O O O Hf O O Hf O O O Hf O O O Hf O O O Hf O Hf O O O O O O O Hf Hf O Hf Hf O O O O O Ge O Nb Ge O O O O Nb O O O O O Ge O O O Ge O O Nb Nb O O", "tags": "00010101010100010110011010101001110000010110100111100011001011001011111012222121222122121121212221111221221122111111122222211221112121211221211111111111111111111111111111", "positions_angstrom": [[4.192, 7.309, 6.546], [10.113, 2.678, 7.222], [5.676, 0.878, 5.424], [2.509, 5.035, 10.852], [7.445, 2.252, 6.929], [4.004, 6.575, 12.826], [2.158, 2.069, 6.7], [5.026, 9.537, 11.57], [2.629, 6.923, 6.318], [8.72, 2.11, 15.016], [1.363, 6.406, 8.646], [2.301, 7.37, 10.887], [7.486, 5.762, 8.88], [6.693, 7.176, 8.767], [5.198, 10.013, 6.243], [9.269, 0.275, 9.841], [8.448, 8.192, 6.679], [7.539, 5.118, 10.295], [8.714, 4.078, 12.2], [10.499, 6.681, 6.279], [5.989, 3.708, 5.556], [2.219, 2.185, 11.252], [10.511, 5.791, 11.058], [3.377, 1.341, 7.496], [2.078, 9.311, 14.572], [1.363, 6.176, 7.019], [8.622, 0.102, 12.911], [5.959, 2.256, 6.306], [3.581, 9.907, 12.286], [1.162, 3.162, 7.382], [6.44, 9.789, 7.264], [6.235, 3.242, 11.676], [1.394, 6.129, 10.25], [0.378, 0.809, 9.706], [8.837, 1.728, 7.527], [5.156, 6.067, 6.186], [8.263, 9.516, 9.082], [6.666, 4.734, 7.926], [5.213, 7.354, 9.384], [9.476, 4.994, 15.139], [4.788, 8.552, 5.64], [4.387, 0.342, 15.335], [4.771, 6.155, 10.349], [4.737, 2.256, 7.406], [9.259, -0.094, 11.418], [1.644, 3.34, 8.938], [6.424, 5.077, 6.332], [6.034, 1.705, 12.154], [4.967, 1.663, 13.404], [2.102, 1.703, 13.74], [7.996, 5.258, 15.63], [8.926, 6.031, 8.197], [8.643, 1.626, 9.134], [3.774, 10.405, 6.912], [2.092, 2.963, 12.662], [7.231, 4.535, 11.745], [4.245, 7.67, 8.143], [7.83, 5.786, 5.831], [5.037, 8.731, 10.206], [1.404, 4.589, 6.695], [9.947, 5.759, 13.753], [10.108, 4.889, 12.383], [8.938, 6.659, 6.686], [8.978, 0.225, 6.914], [9.603, 3.413, 14.784], [2.813, 1.052, 8.993], [0.719, 3.757, 12.635], [1.665, 1.851, 9.775], [9.403, 0.945, 14.092], [3.474, 6.283, 11.339], [6.71, 5.77, 12.622], [8.029, 9.513, 7.472], [5.754, 8.597, 12.682], [10.226, 1.071, 24.071], [4.978, 8.904, 22.97], [1.48, 7.466, 24.494], [6.727, 1.069, 24.071], [10.35, 4.866, 20.268], [10.226, 6.32, 24.07], [6.516, 7.084, 19.849], [3.228, 7.788, 22.677], [8.476, 8.907, 22.973], [3.228, 6.317, 24.067], [5.055, 4.116, 20.536], [1.474, 5.025, 24.436], [1.477, 3.654, 22.968], [1.659, 7.722, 19.342], [8.472, 5.027, 24.443], [3.087, 0.094, 20.33], [1.477, 9.217, 20.881], [8.478, 2.22, 24.497], [0.78, 0.017, 16.833], [6.728, 2.54, 22.682], [1.288, 6.41, 20.867], [8.478, 7.469, 24.498], [4.977, 7.466, 24.496], [8.476, 3.657, 22.971], [6.764, 1.762, 19.19], [6.449, 6.104, 16.58], [7.0, 0.249, 20.539], [9.094, 0.358, 18.589], [3.227, 2.537, 22.676], [4.975, 2.216, 24.496], [4.941, 8.192, 19.038], [8.472, -0.222, 24.446], [10.215, -0.182, 22.486], [8.676, 1.076, 20.988], [6.776, 9.622, 18.698], [1.48, 2.216, 24.495], [3.223, -0.187, 22.485], [2.976, 5.036, 20.285], [1.512, 3.766, 20.878], [8.484, 4.002, 20.856], [10.677, 1.732, 17.938], [3.3, 3.939, 13.182], [4.98, 9.563, 20.77], [7.823, 7.575, 17.078], [1.478, 8.904, 22.969], [10.226, 7.792, 22.682], [6.722, -0.183, 22.486], [1.474, -0.225, 24.438], [4.977, 3.655, 22.968], [3.224, 5.063, 22.484], [8.338, 9.067, 20.782], [4.508, 3.244, 15.695], [6.728, 6.318, 24.07], [6.721, 5.066, 22.484], [6.946, 5.126, 20.201], [1.117, 0.94, 19.575], [7.395, 10.077, 16.053], [4.978, -0.225, 24.441], [10.552, 5.272, 16.317], [6.728, 7.791, 22.682], [4.066, 1.599, 19.594], [10.215, 5.067, 22.485], [5.029, 2.986, 18.573], [10.121, -0.214, 20.394], [10.227, 2.542, 22.682], [3.227, 1.068, 24.068], [8.322, 7.906, 18.997], [4.977, 5.024, 24.44], [8.892, 1.786, 16.631], [3.331, 4.088, 18.408], [1.513, 2.689, 16.765], [6.664, 7.514, 14.868], [5.463, 1.834, 15.211], [7.441, 1.124, 12.589], [7.448, 0.68, 17.595], [8.007, 8.615, 15.243], [1.366, 5.618, 18.751], [7.126, 2.34, 14.812], [10.428, 3.552, 18.644], [8.275, 9.182, 13.555], [0.922, 8.913, 16.065], [3.628, 6.873, 19.768], [8.824, 6.08, 19.515], [5.089, 7.349, 17.315], [10.253, 8.527, 19.085], [1.668, 7.749, 17.223], [5.692, 6.941, 13.427], [5.527, 0.541, 11.142], [3.156, 9.264, 18.872], [5.189, 5.692, 14.84], [3.854, 4.551, 14.723], [2.619, 5.186, 15.752], [9.736, 8.321, 15.529], [3.17, 0.179, 13.93], [1.555, 4.496, 17.173], [6.361, 4.671, 18.233], [5.851, 1.689, 17.004]]}, "run_times": ["melt and quench of 2 cells with the learned potential PET-MAD, 64 runs (170 atoms): 2,487 to 5,472 s each on 4 vCPUs (AMD EPYC, Intel Xeon).", "r²SCAN relaxation, 128 runs (170 atoms): 121 to 1,749 s each on 16 vCPUs (AMD EPYC, Intel Xeon).", "HSE06 single point, 4 runs (170 atoms): 461 to 986 s each on 16 vCPUs (AMD EPYC, Intel Xeon)."]}